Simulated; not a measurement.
{"formula": "Pa6BCl15", "space_group": "Im-3m", "property": "orbital make-up of the electronic states", "method": {"name": "r²SCAN+rVV10, with Löwdin's projections of the states", "program": "our DFT code", "known_error": "In our tests on 61 crystals, our DFT code and VASP agreed within 0.05 eV on a centre and 1 point on a share nine times in ten, but another choice of orbitals often changes a share by 10 to 60% of itself, and typically moves a centre by 0.1 eV, or by 0.3 for an early metal's d and 0.7 for a metal's p."}, "notes": ["Our DFT code projects the states on free atoms' orbitals, made orthogonal by Löwdin's method, and our own script averages over energy, so counts and shares are approximate.", "A shell's centre is the mean energy of the middle 80% of its filled states, over all its element's atoms, and its marks are the means around their 10% and 90% points. Its count includes its share of the bonds, so a formally empty shell has one too.", "Energies are from the valence-band top, and states are counted down to −12 eV, or −17 for Pa 6d, B 2p and Cl 3p. A shell may have gaps between its marks, so its centre is a mean and needn't be a level. Weight in a distant band can pull a mark far out, and the centre too.", "In reality the 5f states of Pa are much changed by spin–orbit coupling and by correlation, which are left out, so their figures are only a rough guide.", "The shares of the highest filled and the lowest empty state are means over any states that are degenerate with them. Those within 0.3 eV can differ, since a flatter band nearby can outweigh that state.", "The rest of the states lies in shells that aren't named, such as most elements' outer s, or in no orbital, as between the atoms. Most metals' empty p shells aren't projected on, so their neighbours' counts and shares take in part of that weight.", "The d shell of Pa is wide enough to take in part of the neighbours' states, so its weight in the filled states can be too high.", "The remaining notes are on the crystal's structure and ground state.", "Few compounds of Pa have been made, so a missing competing phase is likelier than usual.", "A partly filled 5f shell has several states in r²SCAN, and a calculation can end in one that is up to 0.1 eV per atom above the lowest, with another gap and another ranking of the magnetic orders.", "r²SCAN puts the filled 5f levels of protactinium too high and the empty ones too low, so the real gap may be much wider than r²SCAN's, as it was by 1.5 to 2 eV in our tests of three dioxides.", "The ground state's band edges weren't searched for again with spin–orbit coupling, so its gap with that may be too wide. The ground state's two gaps alone don't show whether spin–orbit coupling has inverted the bands.", "With spin–orbit coupling a gap in r²SCAN+rVV10 is usually too narrow, unless the bands are inverted, so it needn't be nearer the real one than the gap without.", "r²SCAN+rVV10 can choose the wrong magnetic order, or give one to a crystal that really has none."], "caution": "The crystal's structure or ground state is in some doubt; see the notes after the results.", "values": {"filled_shells": {"Pa 6d": {"electrons_per_atom": 2.3, "centre_eV": null, "lower_mark_eV": null, "upper_mark_eV": -0.2}, "Pa 5f": {"electrons_per_atom": 1.7, "centre_eV": -1.18, "lower_mark_eV": -4.8, "upper_mark_eV": 0.0}, "B 2p": {"electrons_per_atom": 2.2, "centre_eV": -1.37, "lower_mark_eV": -2.2, "upper_mark_eV": -1.2}, "Cl 3p": {"electrons_per_atom": 5.2, "centre_eV": -4.85, "lower_mark_eV": -5.9, "upper_mark_eV": -4.0}}, "shares_within_0.3_eV_of_the_valence_band_top_percent": {"Pa 5f": 74, "Pa 6d": 22, "Cl 3p": 2, "the rest": 1}, "shares_within_0.3_eV_of_the_conduction_band_bottom_percent": {"Pa 5f": 68, "Pa 6d": 26, "Cl 3p": 3, "the rest": 3}, "shares_of_the_highest_filled_state_percent": {"Pa 6d": 49, "Pa 5f": 43, "Cl 3p": 5, "the rest": 3}, "shares_of_the_lowest_empty_state_percent": {"Pa 6d": 58, "Pa 5f": 36, "Cl 3p": 4, "the rest": 2}}, "structure": {"cell": {"a": 10.716}, "sites": [["Pa", "12e", 0.2404, 0, 0], ["B", "2a", 0, 0, 0], ["Cl", "6b", 0, 0.5, 0.5], ["Cl", "24h", 0, 0.2538, 0.2538]], "relaxed_in": "r²SCAN+rVV10", "starting_structure": "a calculated one from the Alexandria database"}, "ground_state": {"method": "r²SCAN+rVV10", "program": "our DFT code", "energy_above_hull_meV_per_atom": 84, "magnetic_order": "antiferromagnetic"}, "notes_on_the_results": {"notes": ["Part of Pa 6d lies far down, among the s bands, which pull its lower mark down to −10.1 eV, and can pull its centre too, which comes out at −3.86 eV, so neither is given as a value.", "The remaining notes are on the crystal's structure and ground state.", "The ground state's moments on protactinium are the spins alone, without the orbital moments that spin–orbit coupling brings. The real moments on protactinium, and their order, may be quite different, or they may vanish.", "In its magnetic order, a distortion strains the crystal by up to 0.3% and shifts atoms by up to 0.05 Å, which is averaged out in the structure that is given."]}, "run_times": {"this_property": ["Our DFT code, r²SCAN+rVV10 single point with density of states (44 atoms, 48 k-points, 196-point k-mesh for the density of states, spin-polarised): 29 min on 16 vCPUs (Intel Xeon)."]}}